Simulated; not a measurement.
{"formula": "Y6ScPd3", "space_group": "Cmc2_1", "property": "Bader charges", "method": {"name": "r²SCAN, with Bader's analysis of the density", "program": "our DFT code", "known_error": "In our tests on over 100 crystals, our DFT code's and VASP's mean charges of an element differed by 0.01 e in the median, and by about 0.3 e at most, in perchlorates, where our DFT code's match a calculation with all the electrons."}, "notes": ["Sites are numbered by element in the order of the structure's list, and are given only where an element's atoms differ by 0.05 e or more.", "A Bader charge is not an oxidation state: in a salt it's usually smaller, and in an alloy it also counts how the atoms share the space.", "Our own script averages the atoms' charges, and gives any maximum of the density on a bond between two like atoms of a non-metal or metalloid to those atoms.", "Electrons between the atoms, as in an electride, count as an atom's unless the density has a maximum there."], "caution": "The crystal's structure or ground state is in some doubt; see the notes after the results.", "values": {"mean_charges_e": {"Y": 1.27, "Sc": 0.46, "Pd": -2.7}, "charges_of_unlike_sites_e": {"Y1": 1.48, "Y2": 1.04, "Y3": 1.39, "Y4": 1.17}, "mean_basin_volumes_Å3": {"Y": 21.0, "Sc": 26.5, "Pd": 38.4}}, "structure": {"cell": {"a": 11.223, "b": 13.297, "c": 7.176}, "sites": [["Y", "4a", 0, 0.0392, 0], ["Y", "4a", 0, 0.2252, 0.3608], ["Y", "8b", 0.1654, 0.4635, 0.5226], ["Y", "8b", 0.2249, 0.1955, 0.6757], ["Sc", "4a", 0, 0.3209, 0.8976], ["Pd", "4a", 0, 0.4142, 0.2221], ["Pd", "8b", 0.1921, 0.101, 0.3059]], "relaxed_in": "r²SCAN", "starting_structure": "a calculated one from the Alexandria database"}, "ground_state": {"method": "r²SCAN", "program": "our DFT code", "energy_above_hull_meV_per_atom": 86, "magnetic_order": "ferromagnetic", "kind_of_order_is_decided_in_this_method": false}, "notes_on_the_results": {"notes": ["The remaining notes are on the crystal's structure and ground state.", "The magnetic order is undecided, since a rougher run with opposed spins, which are slight within the atomic spheres, ended near or below parallel spins and wasn't followed up. DFT often gives a metal weak moments that the real one lacks, so this one's may not be real."]}, "run_times": {"this_property": ["Our DFT code, r²SCAN single point with Bader charges (20 atoms, 180 k-points, spin-polarised): 3.6 min on 16 vCPUs (Intel Xeon)."]}}